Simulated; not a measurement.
{"reaction": "ZnH(NEtMe) → ZnH2 + MeN=CHMe", "what": "β-Hydride elimination from NEtMe in (ethylmethylamido)hydridozinc, in the gas", "ligands": {"NEtMe": "ethylmethylamido"}, "about": "Each species is calculated as one uncharged molecule in vacuum, in its lowest form found, whatever its form in a real solid, liquid or vapour. Molecules are chosen to fill series, and some have never been made.", "series": ["β-Hydride elimination from NEtMe in MH(NEtMe), in the gas", "β-Hydride elimination from X in ZnHX, in the gas", "β-Hydride elimination from NEtMe in Zn(NEtMe)Z, in the gas"], "method": {"program": "The DFT code, in Gaussian basis sets, with all electrons and scalar relativity (X2C).", "structures": "Shapes, conformers and spins were searched with the learned potential OrbMol-v2. The lowest few of each spin were then relaxed in PBE0-D3(BJ), which also gave the harmonic vibrations. That used x2c-TZVPPall on C and H, and the energies' basis on other atoms.", "energies": "Single points on those structures, each with a search for lower electronic states, in x2c-TZVPPall (quadruple zeta from K on) with added diffuse functions, and with no counterpoise correction. Open shells are unrestricted, and so is a singlet where that lowers it. Each species has the spin that is lowest in ωB97M-V, which is the main method. ωB97M(2) is a double hybrid.", "CCSD(T)": "On restricted Hartree–Fock orbitals, in x2c-TZVPPall, plus MP2's change on going to x2c-QZVPPall with added diffuse functions. Hf to Hg instead have cc-pwCVTZ-PP and cc-pwCVQZ-PP, with core potentials. The valence is correlated, with any shells just under it, and the rest is frozen. It isn't extrapolated to a complete basis.", "thermal_terms": "An ideal gas at 1 bar, of rigid rotors with PBE0-D3(BJ)'s unscaled harmonic vibrations. The entropy of modes under about 100 cm⁻¹ is damped by Grimme's formula. Only one conformer counts, so entropies and free energies of floppy molecules are rough. All the methods share these terms, and the spin–orbit shift.", "charges_and_bond_orders": "Intrinsic charges and spin populations come from the DFT code's own form of intrinsic atomic orbitals, and bond orders are Wiberg–Mayer indices in similar orbitals.", "spin_orbit_coupling": "Only degenerate radicals' first-order lowering is counted, from their PBE0 orbitals, or for a free atom from the DFT code's built-in PBE atom."}, "check_against_measurements": "This kind of step is unchecked, as the check had no such case. On 16 measured enthalpies of reductive elimination (of H2, CH4, SiH4 or a halogen, mostly from groups 13 and 14), ωB97M-V is off by a mean of 11 kJ/mol (3.7%), and passes the marks that were set beforehand.", "check_of_the_search": "Of 139 random reactions that were searched again, with 2.5 times the effort and other random starts, 0 of 263 species and 2 of 32 saddles came out over 4 kJ/mol lower. The largest fall in a barrier was 41 kJ/mol (13%). The reaction enthalpies moved by a mean of 0.1 kJ/mol (0.04%). That leaves out 1 whose repeat hadn't ended.", "products_less_reactants": {"enthalpy_at_298_K_kJ_per_mol": {"ωB97M-V": 88.8, "PBE0-D3(BJ)": 99.5, "r²SCAN-D4": 96.7, "ωB97M(2)": 97.1, "CCSD(T)": 103.4}, "agreement": "The 5 values agree on its sign. They span 15 kJ/mol, or 17% of ωB97M-V's.", "its_parts_kJ_per_mol": {"ωB97M-V electronic energy": 106.2, "spin–orbit shift": 0.0, "PBE0-D3(BJ) zero-point energy": -20.7, "heating to 298 K": 3.3}, "PBE0-D3(BJ)_entropy_at_298_K_J_per_mol_K": 139, "ωB97M-V_Gibbs_energy_at_1_bar_kJ_per_mol": {"298 K": 47, "500 K": 18, "700 K": -11}, "D3(BJ)_dispersion's_part_of_PBE0's_value_kJ_per_mol": 9.2}, "barrier": {"path": "One step, in the reactant's spin, in which a hydrogen moves from the ligand's β carbon to the centre, through a four-membered ring. No other mechanism was searched, and one may be faster.", "search": "It's the lowest found in 16 tries with the learned potential OrbMol-v2, refined in PBE0-D3(BJ). Only the potential's own saddle, which lies close by, was followed downhill to both sides.", "check_against_measurements": "This reaction counts as unchecked, as the check had too few cases like it. A check on 9 measured activation energies (of β-hydride elimination from alkyls of B, Al and Ga, and of the decay of SiH4, Si2H6 and GeH4) missed its marks, as only 5 gave a saddle in PBE0. With ωB97M-V added for such saddles, 9 of the same cases give one, and ωB97M-V is off by a mean of 10 kJ/mol (6.3%), and most on Si2H6, whose saddle lies under its products. Its changes between like molecules are 83% off, and too few are clear for a verdict.", "from_the_separate_reactants_to_the_saddle_without_tunnelling": {"enthalpy_at_298_K_kJ_per_mol": {"ωB97M-V": 163.9, "PBE0-D3(BJ)": 160.9, "r²SCAN-D4": 148.9, "ωB97M(2)": 166.5, "CCSD(T)": 160.0}, "agreement": "The 5 values agree on its sign. They span 18 kJ/mol, or 11% of ωB97M-V's.", "its_parts_kJ_per_mol": {"ωB97M-V electronic energy": 181.2, "spin–orbit shift": 0.0, "PBE0-D3(BJ) zero-point energy": -16.8, "heating to 298 K": -0.5}, "PBE0-D3(BJ)_entropy_at_298_K_J_per_mol_K": 1, "ωB97M-V_Gibbs_energy_at_1_bar_kJ_per_mol": {"298 K": 164, "500 K": 163, "700 K": 162}, "D3(BJ)_dispersion's_part_of_PBE0's_value_kJ_per_mol": -0.5}, "saddle_in_PBE0-D3(BJ)": {"imaginary_wavenumber_cm⁻¹": 719, "breaking": [{"bond": "C–H", "length_Å": 1.637, "order": 0.42}, {"bond": "Zn–N", "length_Å": 2.048, "order": 0.15}], "forming": [{"bond": "Zn–H", "length_Å": 1.682, "order": 0.17}], "moving_hydrogen's_intrinsic_charge_e": -0.38, "centre's_intrinsic_charge_e": 1.23, "atoms_Å": "Zn 0.000 0.000 0.000; H 1.159 -0.968 0.049; C -1.022 2.834 0.169; C -1.563 1.535 -0.352; N -1.008 1.022 -1.461; C -1.848 0.062 -2.156; H 0.065 2.874 0.079; H -1.308 3.001 1.207; H -1.429 3.638 -0.450; H -1.228 0.624 0.966; H -2.633 1.385 -0.172; H -2.785 0.522 -2.493; H -1.322 -0.314 -3.033; H -2.129 -0.810 -1.539"}}, "rates": {"method": "Transition-state theory for this one path, with no tunnelling or recrossing. It's capped where the step or its reverse would outrun the collisions of hard spheres 5 Å across. It's the forward rate alone, in the high-pressure limit, so a small molecule at a reactor's pressure can be far slower, and a surface far faster. The rates aren't checked against measurements, and an error of 10 kJ/mol changes one 8-fold at 300 °C. The methods share their entropies, whose error can be tenfold too, and isn't in the spread.", "200 °C": {"log10_of_the_rate_per_s": {"ωB97M-V": -5.0, "PBE0-D3(BJ)": -4.7, "r²SCAN-D4": -3.4, "ωB97M(2)": -5.3, "CCSD(T)": -4.6}, "spread_across_methods_in_powers_of_ten": 1.9, "in_ωB97M-V": {"set_by": "the saddle", "ΔH_kJ_per_mol": 164, "log10_of_the_prefactor_of_exp(−ΔH/RT)_per_s": 13.1}}, "300 °C": {"log10_of_the_rate_per_s": {"ωB97M-V": -1.7, "PBE0-D3(BJ)": -1.5, "r²SCAN-D4": -0.4, "ωB97M(2)": -2.0, "CCSD(T)": -1.4}, "spread_across_methods_in_powers_of_ten": 1.6, "in_ωB97M-V": {"set_by": "the saddle", "ΔH_kJ_per_mol": 164, "log10_of_the_prefactor_of_exp(−ΔH/RT)_per_s": 13.2}}, "400 °C": {"log10_of_the_rate_per_s": {"ωB97M-V": 0.6, "PBE0-D3(BJ)": 0.8, "r²SCAN-D4": 1.7, "ωB97M(2)": 0.4, "CCSD(T)": 0.9}, "spread_across_methods_in_powers_of_ten": 1.4, "in_ωB97M-V": {"set_by": "the saddle", "ΔH_kJ_per_mol": 164, "log10_of_the_prefactor_of_exp(−ΔH/RT)_per_s": 13.3}}}, "species": [{"species": "ZnH(NEtMe)", "name": "(ethylmethylamido)hydridozinc", "formula": "C3H9NZn", "spin": "singlet", "starts_relaxed": {"by the learned potential": 32, "by DFT, until clearly higher": 1}, "in_PBE0-D3(BJ)": {"bonds_to_the_centre": [{"ligand": "H", "count": 1, "distances_Å": {"Zn–H": 1.503}, "bond_order": 0.64, "relaxed_force_constant_N_per_m": 238, "ligand's_intrinsic_charge_e": -0.46}, {"ligand": "NEtMe", "count": 1, "distances_Å": {"Zn–N": 1.807}, "bond_order": 0.44, "relaxed_force_constant_N_per_m": 344, "ligand's_intrinsic_charge_e": -0.71}], "angles_degrees": {"H–Zn–N": [178]}, "centre's_charge_e": {"intrinsic": 1.17, "Bader": 0.87}, "dipole_moment_D": 0.52, "highest_filled_level_eV": -5.71, "orbital_gap_eV": 5.33, "zero_point_energy_kJ_per_mol": 304.7, "entropy_at_298_K_J_per_mol_K": 356, "strongest_harmonic_infrared_bands_[cm⁻¹,km/mol]": [[517, 66], [1217, 72], [2016, 118], [2939, 81], [2953, 242]], "atoms_Å": "Zn 0.000 0.000 0.000; H 1.494 -0.161 0.048; C -1.665 1.950 1.570; C -2.549 1.107 0.676; N -1.798 0.155 -0.093; C -2.625 -0.654 -0.947; H -1.118 1.324 2.282; H -2.250 2.667 2.146; H -0.938 2.517 0.979; H -3.301 0.591 1.298; H -3.124 1.772 0.009; H -3.188 -0.046 -1.673; H -2.028 -1.368 -1.519; H -3.366 -1.234 -0.375"}}, {"species": "ZnH2", "name": "zinc dihydride", "formula": "H2Zn", "spin": "singlet", "starts_relaxed": {"by the learned potential": 8, "by DFT, until clearly higher": 3}, "in_PBE0-D3(BJ)": {"bonds_to_the_centre": [{"ligand": "H", "count": 2, "distances_Å": {"Zn–H": 1.527}, "bond_order": 0.51, "relaxed_force_constant_N_per_m": 222, "ligand's_intrinsic_charge_e": -0.51}], "angles_degrees": {"H–Zn–H": [180]}, "centre's_charge_e": {"intrinsic": 1.02, "Bader": 0.73}, "dipole_moment_D": 0.0, "highest_filled_level_eV": -8.05, "orbital_gap_eV": 7.32, "zero_point_energy_kJ_per_mol": 31.2, "entropy_at_298_K_J_per_mol_K": 201, "strongest_harmonic_infrared_bands_[cm⁻¹,km/mol]": [[662, 300], [1944, 315]], "atoms_Å": "Zn 0.000 0.000 0.000; H 1.428 -0.131 0.524; H -1.428 0.131 -0.524"}}, {"species": "MeN=CHMe", "name": "N-methylethanimine", "formula": "C3H7N", "smiles": "CC=NC", "spin": "singlet"}], "run_times": ["search over shapes, conformers and spins, with the learned potential OrbMol-v2, 3 runs (3 to 14 atoms): 14 to 59 s each on 4 vCPUs (AMD EPYC).", "PBE0-D3(BJ) relaxations and vibrations, in the DFT code, 3 runs (3 to 14 atoms): 15 to 154 s each on 4 vCPUs (AMD EPYC).", "single points in four functionals, with PBE0's charges and bond orders, in the DFT code, 4 runs (3 to 14 atoms): 10 to 127 s each on 4 vCPUs (AMD EPYC).", "CCSD(T) in a triple-zeta basis, and MP2 in a quadruple-zeta one, in the DFT code, 2 runs (14 atoms): 65 to 104 s each on 16 vCPUs (AMD EPYC).", "CCSD(T) in a triple-zeta basis, and MP2 in a quadruple-zeta one, in the DFT code (3 atoms): 8 s on 4 vCPUs (AMD EPYC).", "CCSD(T) in a triple-zeta basis, and MP2 in a quadruple-zeta one, in the DFT code (11 atoms): 12 s on 8 vCPUs (AMD EPYC).", "search for the saddle point, with the learned potential OrbMol-v2 (14 atoms): 105 s on 4 vCPUs (Intel Xeon).", "PBE0-D3(BJ) saddle search and vibrations, in the DFT code (14 atoms): 106 s on 4 vCPUs (AMD EPYC)."]}